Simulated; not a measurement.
{"material": "amorphous SiO₂/largely crystalline HfO₂ with an oxide layer of 75% V and 25% Sn", "family": "dipole layers between amorphous silica and largely crystalline hafnia", "design": {"dopant": "Sn", "codopant": "V", "share": 75}, "added_cations_1e14_per_cm2": {"Sn": 1.81, "V": 5.44}, "method": "Learned potentials made this structure. NEP89 quenched the two films, and PET-MAD relaxed them, and then, with every mass set to 25 u, melted the middle of the stack at 5000 K, held it at 3200 K for 4.5 ps, cooled it to 1400 K in 9 ps and then to 100 K, and relaxed it. r²SCAN at 500 eV (PAW, Γ point, dipole correction) then relaxed it for up to 12 steps, towards 0.12 eV/Å. Atoms tagged 0 stayed where the potentials put them, and those tagged 2 moved as one body. The undoped stacks' and crystalline oxides' values were calculated beforehand in the DFT code, with the same PAW files. A threshold shift is the vacuum step of a blank, which is the same stack with a layer of HfO₂, less this stack's.", "check_against_measurements": "This method missed its check: for six elements, differences between mean shifts were 0.32 V off, where 0.25 was allowed and predicting no change gives 0.44. That supports a large change's direction, and not its size. The other quantities are unchecked. No measured shift was compared for Sn. No measured shift was compared for V.", "limits": "There is no silicon channel, gate metal or fixed charge, and the layer was put at the interface by hand. The potentials have no explicit long-range electrostatics. PET-MAD's energies favour large dipoles more than r²SCAN's do, so it probably exaggerates differences between layers. The slab's free faces can set its gap. The melt's height is fixed by an assumed volume for each oxide, which the added thickness mostly repeats.", "note": "This is one small glass. Its step scatters from glass to glass by 0.6 to 1.2 V, depending on the layer, so only the mean of many is a prediction. A state's shares are as the DFT code divides it among the atoms, and another division would give other shares.", "zero_of_the_shifts": "The blank only adds HfO₂ to HfO₂, which should shift nothing, yet its vacuum step lies 0.26 ± 0.05 V from that of the stack with no layer, for an unknown cause. So the zero of these shifts is unsure by about that much, and those from the blank were mostly more negative than the measured ones. This layer's mean shift is negative from the blank and positive from the stack with no layer, so the calculation doesn't show which way it moves a threshold.", "threshold_shift_of_all_cells_V": {"mean": -0.144, "standard_error": 0.078, "cells": 119, "mean_from_the_stack_with_no_layer": 0.134}, "r2SCAN": {"vacuum_step_hafnia_less_silica_eV": -3.22, "slab_gap_eV": 0.33, "highest_filled_state_shares": {"O": 0.94, "Si": 0.05, "Hf": 0.0, "V": 0.0, "Sn": 0.0}, "lowest_empty_state_shares": {"O": 0.21, "Si": 0.0, "Hf": 0.03, "V": 0.75, "Sn": 0.01}, "threshold_shift_V": 1.576, "largest_force_left_eV_per_angstrom": 0.5, "dopants": {"Sn": {"effective_coordination_number": 5.17, "oxygen_bond_angstrom": 2.048, "share_of_its_oxygens_on_Si": 0.09, "share_of_its_oxygens_on_Hf": 0.64}, "V": {"effective_coordination_number": 4.01, "oxygen_bond_angstrom": 1.741, "share_of_its_oxygens_on_Si": 0.15, "share_of_its_oxygens_on_Hf": 0.58}}, "Si_O_Si_bridges": 45, "oxygens_on_one_Si": 7, "O_O_bonds": 0}, "structure_from_the_learned_potentials": {"cell_angstrom": [10.5, 10.5, 30.0], "elements": "O Si Si O O Si Si O O Si O O Si O O O O O Si O O O O O O O O O Si O O Si O O O Si Si O O O Si O O O Si O O Si O O Si Si Si O Si O O O O Si O O Si Si Si O Si Si O O O O O O Hf O Hf Hf O O O O Hf Hf O Hf O O O O O O Hf Hf O O Hf Hf O O Hf O O Hf Hf O O O O Hf Hf O O Hf O O Hf O O O O O Hf O O Hf O Hf O Hf O O O O Hf O O O Hf O O O O Hf O O O O O V Sn V O O V V V O O Sn O O O O O O O O O V O", "tags": "011101000001011010001111010101010000000011110111101000111001010111011001112211222121221112221211221122122221111211211122121212111222221211221121111111111111111111111111111", "positions_angstrom": [[0.079, 10.281, 7.803], [6.355, 5.46, 12.808], [7.179, 6.258, 10.2], [0.737, 3.69, 9.955], [1.404, 2.57, 7.599], [7.062, 3.685, 9.151], [5.028, 10.358, 7.167], [2.867, 2.865, 5.489], [10.083, 4.404, 7.823], [9.795, 4.608, 6.211], [2.537, 8.238, 8.571], [8.517, 3.554, 9.918], [1.362, 2.436, 5.978], [9.513, 0.044, 12.288], [9.916, 2.622, 11.959], [9.0, 10.304, 5.644], [8.516, 7.103, 9.919], [5.268, 10.115, 8.746], [1.043, 3.939, 8.399], [8.203, 4.44, 5.86], [8.474, 9.536, 9.788], [5.795, 7.068, 10.467], [4.654, 5.733, 18.866], [0.294, 8.919, 10.006], [4.459, 1.349, 6.864], [6.712, 1.096, 10.507], [0.972, 0.906, 5.587], [4.004, 0.471, 10.729], [0.024, 10.211, 6.166], [10.073, 5.147, 11.714], [4.045, 9.175, 6.634], [4.533, 4.071, 10.876], [6.815, 3.069, 7.643], [0.403, 8.743, 5.644], [2.076, 5.134, 8.004], [9.358, 0.05, 8.855], [3.682, 5.298, 8.226], [0.218, 3.483, 5.451], [10.279, 6.094, 5.761], [7.656, 1.917, 5.524], [5.308, 7.836, 11.836], [9.815, 7.741, 11.979], [7.415, 5.396, 11.585], [3.471, 2.962, 11.458], [0.621, 7.326, 6.384], [3.871, 5.138, 9.838], [4.972, 4.815, 12.25], [5.602, 0.026, 10.314], [5.732, 9.34, 11.472], [2.228, 7.192, 6.174], [0.413, 6.518, 11.81], [4.264, 2.882, 6.335], [7.805, 0.562, 6.389], [8.265, 0.832, 7.934], [10.313, 1.148, 11.424], [5.778, 3.392, 10.115], [6.959, 5.311, 8.919], [6.435, 10.212, 6.385], [4.238, 3.925, 7.592], [2.814, 7.342, 13.589], [4.31, 6.599, 7.472], [1.231, 6.646, 10.383], [3.308, 7.849, 7.183], [9.848, 3.803, 10.834], [1.145, 7.783, 9.227], [10.003, 1.118, 9.868], [7.058, 3.302, 6.072], [9.317, 8.374, 10.549], [3.75, 7.7, 12.287], [5.545, 3.432, 5.456], [0.199, 7.421, 7.969], [6.812, 4.594, 14.11], [1.787, 0.469, 20.666], [9.607, 9.308, 19.056], [4.199, 3.941, 23.023], [0.317, 3.944, 24.498], [5.893, 9.201, 20.408], [3.159, 7.484, 19.276], [5.615, 5.696, 22.541], [3.085, 5.691, 22.735], [2.759, 0.44, 24.546], [9.712, 7.287, 20.717], [6.863, 2.19, 24.124], [3.262, 3.98, 19.236], [8.336, 5.691, 22.736], [6.864, 9.19, 24.124], [6.11, 7.062, 13.062], [1.687, 7.45, 20.705], [2.08, 9.23, 18.966], [8.008, 7.439, 24.548], [5.568, 3.944, 24.496], [5.612, 2.194, 22.538], [3.23, 0.496, 19.158], [1.614, 9.188, 24.125], [8.059, 3.625, 16.32], [9.646, 3.937, 20.941], [1.614, 5.69, 24.126], [4.2, 7.441, 23.025], [3.618, 4.049, 17.09], [9.326, 7.584, 17.242], [1.614, 2.19, 24.124], [0.318, 0.444, 24.497], [7.082, 3.986, 20.775], [9.451, 3.941, 23.024], [9.45, 7.442, 23.024], [0.317, 7.445, 24.5], [0.363, 2.195, 22.54], [3.071, 2.504, 15.07], [9.762, 0.546, 20.866], [2.239, 0.016, 15.136], [5.958, 5.707, 20.435], [3.086, 9.19, 22.736], [9.849, 5.085, 18.853], [4.236, 5.97, 16.444], [8.009, 0.44, 24.546], [4.589, 9.264, 18.845], [8.689, 0.761, 19.048], [4.532, 3.952, 20.848], [2.758, 7.438, 24.548], [3.085, 2.193, 22.735], [7.02, 7.502, 20.634], [8.335, 9.192, 22.736], [0.621, 9.238, 20.425], [2.76, 3.94, 24.549], [9.059, 9.192, 15.06], [9.449, 0.442, 23.023], [7.026, 0.398, 20.236], [5.956, 2.241, 20.367], [7.906, 1.808, 14.341], [4.199, 0.442, 23.023], [5.567, 0.445, 24.496], [0.365, 5.695, 22.541], [8.336, 2.192, 22.734], [5.567, 7.444, 24.499], [0.632, 5.671, 20.386], [0.364, 9.194, 22.54], [4.508, 0.442, 20.837], [7.535, 5.565, 19.039], [6.864, 5.69, 24.125], [5.614, 9.194, 22.541], [4.475, 7.486, 20.857], [3.519, 6.322, 14.667], [8.01, 3.94, 24.548], [0.726, 2.214, 20.46], [6.929, 8.705, 18.434], [1.474, 6.596, 13.022], [1.429, 0.948, 11.559], [5.612, 2.529, 15.877], [2.117, 5.728, 18.898], [7.143, 3.15, 15.133], [8.465, 7.431, 19.077], [8.583, 4.004, 19.474], [3.664, 7.658, 17.219], [3.305, 0.758, 16.892], [3.945, 2.402, 16.39], [9.68, 9.21, 16.698], [5.535, 8.458, 17.263], [0.639, 0.943, 14.582], [5.58, 9.573, 16.157], [9.3, 0.439, 14.191], [8.858, 0.234, 17.108], [7.497, 2.548, 18.932], [3.351, 0.664, 13.404], [2.148, 2.253, 18.93], [2.437, 8.724, 14.36], [0.815, 9.538, 16.494], [1.767, 3.984, 20.726], [9.882, 2.391, 18.981], [4.642, 2.215, 18.858], [3.08, 1.288, 11.862], [5.963, 6.904, 16.506]]}, "structure_after_r2SCAN": {"cell_angstrom": [10.5, 10.5, 30.0], "elements": "O Si Si O O Si Si O O Si O O Si O O O O O Si O O O O O O O O O Si O O Si O O O Si Si O O O Si O O O Si O O Si O O Si Si Si O Si O O O O Si O O Si Si Si O Si Si O O O O O O Hf O Hf Hf O O O O Hf Hf O Hf O O O O O O Hf Hf O O Hf Hf O O Hf O O Hf Hf O O O O Hf Hf O O Hf O O Hf O O O O O Hf O O Hf O Hf O Hf O O O O Hf O O O Hf O O O O Hf O O O O O V Sn V O O V V V O O Sn O O O O O O O O O V O", "tags": "011101000001011010001111010101010000000011110111101000111001010111011001112211222121221112221211221122122221111211211122121212111222221211221121111111111111111111111111111", "positions_angstrom": [[0.079, 10.281, 7.803], [6.294, 5.966, 12.755], [7.196, 6.268, 10.1], [0.756, 3.72, 9.968], [1.404, 2.57, 7.599], [6.993, 3.376, 9.332], [5.028, 10.358, 7.167], [2.867, 2.865, 5.489], [10.083, 4.404, 7.823], [9.795, 4.608, 6.211], [2.537, 8.238, 8.571], [8.522, 3.57, 10.127], [1.362, 2.436, 5.978], [9.824, 0.16, 12.314], [10.126, 2.611, 11.981], [9.0, 10.304, 5.644], [8.562, 7.081, 9.771], [5.268, 10.115, 8.746], [1.043, 3.939, 8.399], [8.203, 4.44, 5.86], [8.471, 9.588, 9.855], [5.943, 7.342, 10.298], [4.743, 6.614, 18.423], [0.287, 8.922, 9.986], [4.459, 1.349, 6.864], [6.787, 1.612, 9.823], [0.972, 0.906, 5.587], [4.302, 1.048, 10.635], [0.024, 10.211, 6.166], [10.19, 5.156, 11.851], [4.045, 9.175, 6.634], [4.492, 4.407, 10.981], [6.815, 3.069, 7.643], [0.403, 8.743, 5.644], [2.076, 5.134, 8.004], [9.358, 0.05, 8.855], [3.682, 5.298, 8.226], [0.218, 3.483, 5.451], [10.279, 6.094, 5.761], [7.656, 1.917, 5.524], [5.447, 8.28, 11.548], [9.754, 7.734, 11.924], [7.398, 5.652, 11.632], [3.348, 3.361, 11.577], [0.621, 7.326, 6.384], [3.86, 5.338, 9.832], [4.885, 5.304, 12.279], [5.76, 0.421, 10.064], [5.977, 9.789, 11.25], [2.228, 7.192, 6.174], [0.44, 6.594, 11.792], [4.264, 2.882, 6.335], [7.805, 0.562, 6.389], [8.265, 0.832, 7.934], [10.559, 1.171, 11.298], [5.697, 3.558, 10.416], [6.921, 5.125, 9.038], [6.435, 10.212, 6.385], [4.238, 3.925, 7.592], [2.904, 7.852, 13.248], [4.31, 6.599, 7.472], [1.187, 6.629, 10.334], [3.308, 7.849, 7.183], [9.902, 3.855, 10.896], [1.145, 7.786, 9.206], [10.045, 1.155, 9.812], [7.058, 3.302, 6.072], [9.306, 8.337, 10.476], [3.848, 8.217, 11.946], [5.545, 3.432, 5.456], [0.199, 7.421, 7.969], [6.653, 5.305, 14.217], [1.895, 1.369, 20.23], [9.714, 10.194, 18.597], [4.336, 4.848, 22.59], [0.454, 4.851, 24.064], [6.027, 10.07, 19.958], [3.271, 8.372, 18.809], [5.752, 6.603, 22.107], [3.222, 6.598, 22.302], [2.896, 1.347, 24.112], [9.835, 8.244, 20.331], [7.0, 3.097, 23.69], [3.359, 4.856, 18.791], [8.473, 6.598, 22.302], [7.001, 10.096, 23.69], [6.16, 7.589, 12.867], [1.809, 8.353, 20.256], [2.194, 10.118, 18.529], [8.145, 8.346, 24.114], [5.705, 4.851, 24.062], [5.749, 3.101, 22.105], [3.33, 1.383, 18.734], [1.751, 10.095, 23.692], [8.332, 4.356, 16.124], [9.787, 4.839, 20.527], [1.75, 6.597, 23.692], [4.337, 8.348, 22.591], [3.82, 4.85, 16.705], [9.364, 8.367, 16.888], [1.75, 3.097, 23.69], [0.455, 1.351, 24.063], [7.257, 4.872, 20.4], [9.588, 4.848, 22.59], [9.587, 8.349, 22.59], [0.454, 8.352, 24.066], [0.5, 3.102, 22.106], [3.614, 3.415, 14.582], [9.886, 1.456, 20.405], [2.37, 0.458, 14.904], [6.026, 6.587, 20.006], [3.223, 10.097, 22.302], [9.847, 6.142, 18.542], [4.53, 6.753, 16.089], [8.146, 1.346, 24.113], [4.708, 10.151, 18.412], [8.795, 1.684, 18.597], [4.672, 4.856, 20.404], [2.895, 8.345, 24.115], [3.222, 3.1, 22.301], [7.145, 8.342, 20.232], [8.472, 10.098, 22.302], [0.724, 10.133, 19.975], [2.896, 4.847, 24.116], [9.056, 10.08, 14.862], [9.586, 1.349, 22.589], [7.138, 1.27, 19.798], [6.048, 3.079, 19.953], [8.077, 2.619, 14.047], [4.336, 1.348, 22.589], [5.704, 1.352, 24.063], [0.502, 6.602, 22.108], [8.473, 3.099, 22.3], [5.704, 8.351, 24.066], [0.757, 6.583, 19.964], [0.501, 10.101, 22.106], [4.642, 1.325, 20.418], [7.511, 6.375, 18.571], [7.001, 6.597, 23.692], [5.751, 10.101, 22.107], [4.594, 8.36, 20.406], [3.734, 6.981, 14.367], [8.146, 4.847, 24.114], [0.826, 3.127, 20.02], [7.062, 9.573, 18.056], [1.607, 6.938, 12.866], [1.681, 1.044, 11.34], [5.92, 3.106, 15.864], [2.214, 6.613, 18.461], [7.321, 3.845, 15.021], [8.564, 8.188, 18.69], [8.62, 4.881, 19.11], [3.861, 8.496, 16.767], [3.379, 1.575, 16.495], [4.171, 3.175, 16.024], [9.766, 10.001, 16.418], [5.68, 9.341, 16.84], [0.901, 1.58, 14.385], [5.704, 10.454, 15.725], [9.52, 1.288, 13.918], [9.121, 1.213, 16.718], [7.543, 3.436, 18.537], [3.574, 1.152, 13.326], [2.22, 3.144, 18.487], [2.456, 9.232, 13.979], [0.925, 10.109, 16.192], [1.887, 4.883, 20.292], [9.923, 3.391, 18.58], [4.716, 3.065, 18.481], [3.231, 1.653, 11.754], [6.194, 7.82, 16.13]]}, "run_times": ["melt and quench of 2 cells with the learned potential PET-MAD, 64 runs (171 atoms): 2,137 to 6,844 s each on 4 vCPUs (AMD EPYC, Intel Xeon).", "r²SCAN relaxation, 128 runs (171 atoms): 112 to 1,856 s each on 16 vCPUs (AMD EPYC, Intel Xeon).", "HSE06 single point, 4 runs (171 atoms): 634 to 1,281 s each on 16 vCPUs (AMD EPYC, Intel Xeon)."]}